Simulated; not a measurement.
{"reaction": "BH2I → BH + HI", "what": "Reductive elimination of H–I from iodoborane, in the gas", "about": "Each species is calculated as one uncharged molecule in vacuum, in its lowest form found, whatever its form in a real solid, liquid or vapour. Molecules are chosen to fill series, and some have never been made.", "series": ["Reductive elimination of H–I from MH2I, in the gas", "Reductive elimination of H–X from BH2X, in the gas"], "method": {"program": "The DFT code, in Gaussian basis sets, with all electrons and scalar relativity (X2C).", "structures": "Shapes, conformers and spins were searched with the learned potential OrbMol-v2. The lowest few of each spin were then relaxed in PBE0-D3(BJ), which also gave the harmonic vibrations. That used x2c-TZVPPall on C and H, and the energies' basis on other atoms.", "energies": "Single points on those structures, each with a search for lower electronic states, in x2c-TZVPPall (quadruple zeta from K on) with added diffuse functions, and with no counterpoise correction. Open shells are unrestricted, and so is a singlet where that lowers it. Each species has the spin that is lowest in ωB97M-V, which is the main method. ωB97M(2) is a double hybrid.", "CCSD(T)": "On restricted Hartree–Fock orbitals, in x2c-TZVPPall, plus MP2's change on going to x2c-QZVPPall with added diffuse functions. Hf to Hg instead have cc-pwCVTZ-PP and cc-pwCVQZ-PP, with core potentials. The valence is correlated, with any shells just under it, and the rest is frozen. It isn't extrapolated to a complete basis.", "thermal_terms": "An ideal gas at 1 bar, of rigid rotors with PBE0-D3(BJ)'s unscaled harmonic vibrations. The entropy of modes under about 100 cm⁻¹ is damped by Grimme's formula. Only one conformer counts, so entropies and free energies of floppy molecules are rough. All the methods share these terms, and the spin–orbit shift.", "charges_and_bond_orders": "Intrinsic charges and spin populations come from the DFT code's own form of intrinsic atomic orbitals, and bond orders are Wiberg–Mayer indices in similar orbitals.", "spin_orbit_coupling": "Its shift is that of self-consistent two-component PBE0, in a triple-zeta basis with spin–orbit core potentials on heavy atoms. A light degenerate radical has its first-order lowering instead, and a free F, Cl or Br atom has its hydride's shift plus that lowering (an atom's from the DFT code's built-in PBE atom)."}, "check_against_measurements": "This reaction counts as unchecked, as the check had too few cases like it. On 16 measured enthalpies of reductive elimination (of H2, CH4, SiH4 or a halogen, mostly from groups 13 and 14), ωB97M-V is off by a mean of 11 kJ/mol (3.7%), and passes the marks that were set beforehand.", "check_of_the_search": "Of 139 random reactions that were searched again, with 2.5 times the effort and other random starts, 0 of 263 species and 2 of 32 saddles came out over 4 kJ/mol lower. The largest fall in a barrier was 41 kJ/mol (13%). The reaction enthalpies moved by a mean of 0.1 kJ/mol (0.04%). That leaves out 1 whose repeat hadn't ended.", "doubts": ["Some of these results are doubtful; see the notes after them."], "products_less_reactants": {"enthalpy_at_298_K_kJ_per_mol": {"ωB97M-V": 410.7, "PBE0-D3(BJ)": 436.7, "r²SCAN-D4": 436.8, "ωB97M(2)": 418.7, "CCSD(T)": 397.8}, "agreement": "The 5 values agree on its sign. They span 39 kJ/mol, or 9% of ωB97M-V's.", "its_parts_kJ_per_mol": {"ωB97M-V electronic energy": 429.6, "spin–orbit shift": -0.9, "PBE0-D3(BJ) zero-point energy": -24.7, "heating to 298 K": 6.6}, "PBE0-D3(BJ)_entropy_at_298_K_J_per_mol_K": 124, "ωB97M-V_Gibbs_energy_at_1_bar_kJ_per_mol": {"298 K": 374, "500 K": 348, "700 K": 322}, "D3(BJ)_dispersion's_part_of_PBE0's_value_kJ_per_mol": 3.3}, "barrier": {"path": "One step, in the reactant's spin, in which a hydrogen moves from the centre to the ligand, which leaves. No other mechanism was searched, and one may be faster.", "search": "It's the lowest found in 16 tries with the learned potential OrbMol-v2, refined in PBE0-D3(BJ). It was followed downhill to both sides in PBE0-D3(BJ) too.", "check_against_measurements": "This reaction counts as unchecked, as the check had too few cases like it. A check on 9 measured activation energies (of β-hydride elimination from alkyls of B, Al and Ga, and of the decay of SiH4, Si2H6 and GeH4) missed its marks, as only 5 gave a saddle in PBE0. With ωB97M-V added for such saddles, 9 of the same cases give one, and ωB97M-V is off by a mean of 10 kJ/mol (6.3%), and most on Si2H6, whose saddle lies under its products. Its changes between like molecules are 83% off, and too few are clear for a verdict.", "notes": ["In enthalpy the saddle lies below the separate products, so parting those takes more than this barrier."], "from_the_separate_reactants_to_the_saddle_without_tunnelling": {"enthalpy_at_298_K_kJ_per_mol": {"ωB97M-V": 402.6, "PBE0-D3(BJ)": 415.1, "r²SCAN-D4": 415.2, "ωB97M(2)": 412.3, "CCSD(T)": 393.4}, "agreement": "The 5 values agree on its sign. They span 22 kJ/mol, or 5% of ωB97M-V's.", "its_parts_kJ_per_mol": {"ωB97M-V electronic energy": 419.7, "spin–orbit shift": -0.5, "PBE0-D3(BJ) zero-point energy": -19.3, "heating to 298 K": 2.6}, "PBE0-D3(BJ)_entropy_at_298_K_J_per_mol_K": 28, "ωB97M-V_Gibbs_energy_at_1_bar_kJ_per_mol": {"298 K": 394, "500 K": 388, "700 K": 382}, "D3(BJ)_dispersion's_part_of_PBE0's_value_kJ_per_mol": -1.1}, "saddle_in_PBE0-D3(BJ)": {"imaginary_wavenumber_cm⁻¹": 510, "breaking": [{"bond": "B–H", "length_Å": 2.399, "order": 0.05}, {"bond": "B–I", "length_Å": 2.899, "order": 0.38}], "forming": [{"bond": "I–H", "length_Å": 1.62, "order": 0.94}], "moving_hydrogen's_intrinsic_charge_e": 0.12, "centre's_intrinsic_charge_e": -0.2, "atoms_Å": "B 0.000 0.000 0.000; H -0.094 -2.267 0.781; H -0.285 0.970 0.701; I -0.585 -1.750 2.236"}}, "rates": {"method": "Transition-state theory for this one path, with no tunnelling or recrossing. It's capped where the step or its reverse would outrun the collisions of hard spheres 5 Å across. It's the forward rate alone, in the high-pressure limit, so a small molecule at a reactor's pressure can be far slower, and a surface far faster. The rates aren't checked against measurements, and an error of 10 kJ/mol changes one 8-fold at 300 °C. The methods share their entropies, whose error can be tenfold too, and isn't in the spread.", "200 °C": {"log10_of_the_rate_per_s": {"ωB97M-V": -30.0, "PBE0-D3(BJ)": -31.6, "r²SCAN-D4": -31.6, "ωB97M(2)": -31.0, "CCSD(T)": -28.9}, "spread_across_methods_in_powers_of_ten": 2.7, "in_ωB97M-V": {"set_by": "the saddle", "ΔH_kJ_per_mol": 404, "log10_of_the_prefactor_of_exp(−ΔH/RT)_per_s": 14.6}}, "300 °C": {"log10_of_the_rate_per_s": {"ωB97M-V": -22.1, "PBE0-D3(BJ)": -23.2, "r²SCAN-D4": -23.2, "ωB97M(2)": -23.0, "CCSD(T)": -21.3}, "spread_across_methods_in_powers_of_ten": 2.0, "in_ωB97M-V": {"set_by": "the saddle", "ΔH_kJ_per_mol": 404, "log10_of_the_prefactor_of_exp(−ΔH/RT)_per_s": 14.7}}, "400 °C": {"log10_of_the_rate_per_s": {"ωB97M-V": -16.6, "PBE0-D3(BJ)": -17.5, "r²SCAN-D4": -17.5, "ωB97M(2)": -17.3, "CCSD(T)": -15.8}, "spread_across_methods_in_powers_of_ten": 1.7, "in_ωB97M-V": {"set_by": "the saddle", "ΔH_kJ_per_mol": 404, "log10_of_the_prefactor_of_exp(−ΔH/RT)_per_s": 14.8}}}, "species": [{"species": "BH2I", "name": "iodoborane", "formula": "H2BI", "spin": "singlet", "starts_relaxed": {"by the learned potential": 16, "by DFT, until clearly higher": 3}, "in_PBE0-D3(BJ)": {"bonds_to_the_centre": [{"ligand": "H", "count": 2, "distances_Å": {"B–H": 1.187}, "bond_order": 0.98, "relaxed_force_constant_N_per_m": 392, "ligand's_intrinsic_charge_e": 0.04}, {"ligand": "I", "count": 1, "distances_Å": {"B–I": 2.1}, "bond_order": 1.42, "relaxed_force_constant_N_per_m": 244, "ligand's_intrinsic_charge_e": 0.09}], "angles_degrees": {"H–B–H": [125], "H–B–I": [118]}, "centre's_charge_e": {"intrinsic": -0.18, "Bader": 1.59}, "dipole_moment_D": 0.41, "highest_filled_level_eV": -7.59, "orbital_gap_eV": 5.37, "zero_point_energy_kJ_per_mol": 52.8, "entropy_at_298_K_J_per_mol_K": 254, "strongest_harmonic_infrared_bands_[cm⁻¹,km/mol]": [[608, 41], [927, 12], [1163, 104], [2623, 94], [2750, 51]], "atoms_Å": "B 0.000 0.000 0.000; H 0.281 -0.748 -0.878; H 0.011 1.183 -0.094; I -0.555 -0.828 1.848"}}, {"species": "BH", "name": "boron monohydride", "formula": "HB", "spin": "singlet", "spins_tried": ["singlet", "triplet"], "starts_relaxed": {"by the learned potential": 18, "by DFT, until clearly higher": 2}, "in_PBE0-D3(BJ)": {"bonds_to_the_centre": [{"ligand": "H", "count": 1, "distances_Å": {"B–H": 1.234}, "bond_order": 1.0, "relaxed_force_constant_N_per_m": 301, "ligand's_intrinsic_charge_e": 0.01}], "centre's_charge_e": {"intrinsic": -0.01, "Bader": 0.68}, "dipole_moment_D": 1.41, "highest_filled_level_eV": -6.81, "orbital_gap_eV": 4.51, "zero_point_energy_kJ_per_mol": 14.1, "entropy_at_298_K_J_per_mol_K": 172, "strongest_harmonic_infrared_bands_[cm⁻¹,km/mol]": [[2352, 261]], "atoms_Å": "B 0.000 0.000 0.000; H -0.679 0.553 0.870"}}, {"species": "HI", "name": "hydrogen iodide", "formula": "HI", "smiles": "I", "spin": "singlet"}], "notes_on_the_results": {"doubts": ["The DFT code warned of BH in r²SCAN-D4 (unstable start), so that method's value is less sure."]}, "run_times": ["search over shapes, conformers and spins, with the learned potential OrbMol-v2, 3 runs (2 to 4 atoms): 10 to 12 s each on 4 vCPUs (AMD EPYC).", "PBE0-D3(BJ) relaxations and vibrations, in the DFT code, 3 runs (2 to 4 atoms): 9 to 68 s each on 4 vCPUs (AMD EPYC).", "single points in four functionals, with PBE0's charges and bond orders, in the DFT code, 4 runs (2 to 4 atoms): 8 to 69 s each on 4 vCPUs (AMD EPYC).", "PBE0 single points without and with spin–orbit coupling, in the DFT code, 4 runs (2 to 4 atoms): 3 to 29 s each on 4 vCPUs (AMD EPYC, Intel Xeon).", "CCSD(T) in a triple-zeta basis, and MP2 in a quadruple-zeta one, in the DFT code, 4 runs (2 to 4 atoms): 3 to 13 s each on 4 vCPUs (AMD EPYC).", "search for the saddle point, with the learned potential OrbMol-v2 (4 atoms): 43 s on 4 vCPUs (AMD EPYC).", "PBE0-D3(BJ) saddle search and vibrations, in the DFT code (4 atoms): 165 s on 4 vCPUs (AMD EPYC)."]}